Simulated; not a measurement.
{"formula": "SrIn2TiF8", "space_group": "P2/m", "property": "surface energy and band edges", "of": {"face": "(0 1 1)", "termination": "half a plane of Sr, with F at 0.61 Å beneath it as cut"}, "method": {"name": "r²SCAN+U+rVV10 (U = 1.4 eV on Ti) on a slab", "program": "dft"}, "notes": ["The cut leaves half of one plane on each side, and a face that ends in a whole plane can have very different values.", "The cut breaks 9.4 In–F (2.77 to 2.79 Å) and 9.4 Sr–F (2.44 to 2.89 Å) bonds per nm², for the two new faces together.", "With a U, the d or f electrons at a face may have several states, and no other was sought.", "The slab is bare and stoichiometric. A learned potential (PET-OMat) chose its cut and starting positions, from which r²SCAN+U+rVV10 relaxed it, with its middle held.", "The remaining notes are on the crystal's structure and ground state.", "In our tests on five chlorides and bromides, the gap in r²SCAN with a U was up to 1.5 eV too narrow. We have tested no fluoride, whose gap may be several eV too narrow."], "caution": "Some of these results are doubtful; see the notes after them.", "values": {"surface_energy_J_per_m2": null, "ionisation_energy_eV": null, "electron_affinity_eV": null}, "structure": {"cell": {"a": 4.404, "b": 7.228, "c": 6.356, "beta": 94.03}, "sites": [["Sr", "1a", 0, 0, 0], ["In", "2l", 0.5, 0.2577, 0.5], ["Ti", "1b", 0, 0.5, 0], ["F", "2m", 0.4625, 0, 0.2362], ["F", "2n", 0.358, 0.5, 0.1664], ["F", "4o", 0.119, 0.3024, 0.8245]], "relaxed_in": "r²SCAN+U+rVV10 (U = 1.4 eV on Ti)", "starting_structure": "a calculated one from the Alexandria database", "slab": {"atoms": 72, "thickness_A": 14.3, "surface_cell": {"a": 9.63, "b": 8.81, "gamma": 87.3}}}, "ground_state": {"method": "r²SCAN+U+rVV10", "program": "dft", "energy_above_hull_meV_per_atom": 143, "magnetic_order": "none"}, "notes_on_the_results": {"notes": ["More than 3.5 Å below the face, neighbouring atoms move 2.5 Å against each other as the slab relaxes, so it may no longer be a piece of this crystal. So its figures are unreliable, and none is given as a value.", "The remaining notes are on the crystal's structure and ground state.", "The crystal's strongest bonds, judged by their lengths, formed layers before its relaxation, and now form a three-dimensional network."], "on_the_method": {"known_error": "None applies, since it gives no value."}}, "run_times": {"this_property": ["The learned potential PET-OMat, first guess at the structure, which DFT may not use (12 atoms): 11 s on 4 vCPUs (AMD EPYC).", "The learned potential PET-OMat, screening and relaxations of candidate slabs, 4 runs (at most 128 atoms): from 3.8 min (1 face) to 13 min (14 faces) on 16 vCPUs, summing to 26 min.", "r²SCAN+U+rVV10 relaxation in a fixed cell, 3 runs (cell with vacuum): from 56 s (36 atoms, 12 k-points, 16 steps) to 4.9 min (72 atoms, 4 k-points, 28 steps) on 16 vCPUs, summing to 7.4 min.", "r²SCAN+U+rVV10 single point, 4 runs: from 7 s (24 atoms, 54 k-points) to 36 s (72 atoms, 9 k-points, cell with vacuum) on 16 vCPUs, summing to 1.7 min.", "r²SCAN+U+rVV10 single point, 2 runs (12 atoms): 15 s (72 k-points) and 16 s (60 k-points) on 4 vCPUs (Intel Xeon).", "r²SCAN+U+rVV10 single point with band energies, 2 runs (12 atoms, bands at 1 k-point): 11 s (45 k-points) and 14 s (72 k-points) on 4 vCPUs (Intel Xeon).", "HSE06 single point with band energies (12 atoms, 72 k-points, bands at 1 k-point): 19 s on 16 vCPUs (Intel Xeon).", "Together these used 9.4 vCPU-hours.", "These runs were for 3 cuts of its faces together."]}}